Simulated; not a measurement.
{"formula": "TmPO4", "space_group": "I4_1/amd", "property": "the elastic constants, and the bulk, shear and Young's moduli", "method": {"name": "small strains, starting from the crystal as relaxed in PBEsol", "program": "our DFT code", "run_in": "PBEsol", "as_run": ["Our DFT code strained the relaxed crystal, in PBEsol."], "in_general": "The cell is strained slightly along each independent direction, its atoms are relaxed, and the elastic constants are read from the stresses, in the ground state's own method and magnetic order. The moduli are Hill's means for a dense polycrystal at 0 K. They say how a perfect crystal gives at first, and nothing of when it yields or breaks. Our DFT code, VASP or ABINIT gives the forces and stresses, and our own scripts fit the constants to them. Outside our DFT code they also relax the atoms, and they correct VASP's stress for its cutoff.", "caveats": ["Our PAW files hold the 4f electrons of Tm in the core, as those of a trivalent ion, so its 4f moments and levels are left out unless a method treats that shell by name."]}, "notes": ["Our DFT code strained the relaxed crystal, in PBEsol."], "caution": "Some of these results are doubtful; see the notes after them.", "structure": {"origin_choice": 2, "cell": {"a": 6.8, "c": 5.932}, "sites": [["Tm", "4a", 0, 0.75, 0.125], ["P", "4b", 0, 0.25, 0.375], ["O", "16h", 0, 0.0729, 0.2112]], "relaxed_in": "PBEsol", "starting_structure": "a measured one from the Crystallography Open Database"}, "values": {"bulk_modulus_in_GPa": 159, "shear_modulus_in_GPa": 72, "Young's_modulus_in_GPa": 189}, "notes_on_the_results": {"notes": ["Elastic constants in GPa (atoms relaxed under strains of about 1%, x along a and y in the plane of a and b): C₁₁ = 297, C₁₂ = 34.5, C₁₃ = 104, C₃₃ = 389, C₄₄ = 82.4, C₆₆ = 22.3.", "A polycrystal, by Hill's mean: bulk modulus 159 GPa, shear modulus 72.5 GPa, Young's modulus 189 GPa, Poisson's ratio 0.30. The crystal is so anisotropic that the mean is only a rough guide, since Reuss's and Voigt's bounds put the shear modulus between 58.3 and 86.7 GPa."]}, "run_times": {"this_calculation": ["Our DFT code, PBEsol relaxation in a fixed cell for the elastic constants, 4 runs (12 atoms, 5×5×5 k-mesh): from 9 s (4 steps) to 19 s (6 steps) on 4 vCPUs (AMD EPYC), summing to 56 s."]}}